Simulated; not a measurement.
{"formula": "In3AsSe3", "space_group": "Cm", "property": "point defect", "of": {"defect": "Cl on Se's site", "site": ["Se", "2a", 0.1847, 0, 0.0887]}, "method": {"name": "HSE06 supercell at one k-point, with the atoms held where r²SCAN+rVV10 left them after a search in PBEsol, and corrected for its size", "program": "VASP 6.6.1, with our DFT code for the band gap and the permittivities, and pydefect 0.10.1 for the correction", "known_error": "Twenty donors' levels were 0.13 eV from measured ones on average, but the eight deeper than 0.1 eV were 0.3 off and the worst 1.2."}, "notes": ["Only the nearest neighbours are listed, so longer bonds may be left out.", "A shallow level's depth isn't the hybrid's own, since the model takes its mass and permittivity from the study in r²SCAN."], "caution": "Some of these results are doubtful; see the notes after them.", "structure": {"cell": {"a": 13.842, "b": 4.151, "c": 7.222, "beta": 100.05}, "sites": [["In", "2a", 0, 0, 0], ["In", "2a", 0.2285, 0, 0.7639], ["In", "2a", 0.488, 0, 0.4961], ["As", "2a", 0.4215, 0, 0.8107], ["Se", "2a", 0.1847, 0, 0.0887], ["Se", "2a", 0.6791, 0, 0.5337], ["Se", "2a", 0.9121, 0, 0.2988]], "relaxed_in": "r²SCAN+rVV10", "starting_structure": "a calculated one from the Materials Project"}, "values": {"host_band_gap_eV": 0.91, "stable_charges": [1, 0], "transition_levels": [{"charges": "+1/0", "above_valence_band_eV": 0.89, "below_conduction_band_eV": 0.01, "kind": "shallow donor"}]}, "ground_state": {"method": "r²SCAN+rVV10", "program": "our DFT code", "energy_above_hull_meV_per_atom": 18, "magnetic_order": "none"}, "notes_on_the_results": {"notes": ["Charges from +3 to −1 were calculated, in a supercell of 56 atoms whose images lie 11.0 Å apart. There, at one mean-value k-point, away from Γ, VASP relaxed 20 defect structures with PBEsol, and then, with r²SCAN+rVV10, the best at each charge that the defect held. A relaxation stops, often at its first step in the second functional, once it is predicted to gain under 4 meV more in the first or 8 meV in the second, and that gain is counted. One that runs out of steps may have up to 50 meV left. The size correction (after Kumagai and Oba) uses a static permittivity of 10.1 to 16.7 by axis, from our DFT code's perturbation theory with r²SCAN. That functional gives this crystal a direct gap of only 0.50 eV, so the permittivity is a rough one, from a coarse k-mesh that avoids the points of high symmetry. Of three sites it is on the one that is lowest at a charge of +1, by 0.69 and 0.71 eV in PBEsol. Its other charges were started only there, and on another site its levels may differ.", "VASP then ran HSE06 on three of the defect's structures and on the perfect cell, with the atoms held. Those are the states that were stable in r²SCAN or might become so, and the hybrid hasn't tested any other charge. The valence-band top is the perfect cell's highest level, moved by r²SCAN's step from its k-point to the true top, and the gap of 0.9 eV is HSE06's by our DFT code.", "As the Fermi level rises through the gap, the defect's charge goes from +1 to 0. (+1/0) is shallow: no deeper state of its electron was found, and a hydrogen-like model with a calculated band mass of 0.12 free-electron masses binds it by roughly 0.011 eV. No negative state was found to be stable in the gap (though the crossing (+1/−1) lies only 0.31 eV inside the conduction band).", "Counting from the valence-band top, the study from r²SCAN+rVV10's energies, in the same gap, has (+1/0) shallow, about 0.011 eV from the conduction-band bottom by a hydrogen-like model.", "At a charge of +1, it has 2 In at 2.54 Å, where Se had 2 In at 2.52 Å, and lies 0.5 Å off the site.", "The remaining notes are on the crystal's structure and ground state.", "In r²SCAN+rVV10, a gap as narrow as this crystal's is often half the real one, or less."]}, "run_times": {"this_property": ["Our DFT code, r²SCAN single point, 2 runs (7 atoms): 6 s (48 k-points) and 22 s (200 k-points) on 4 vCPUs (Intel Xeon).", "Our DFT code, r²SCAN single point with band energies, 3 runs (7 atoms): from 18 s (120 k-points, bands at 16 k-points) to 27 s (120 k-points, bands at 194 k-points) on 4 vCPUs, summing to 69 s.", "Our DFT code, HSE06 single point with band energies (7 atoms, 80 k-points, bands at 1 k-point): 2.5 min on 16 vCPUs (AMD EPYC).", "Our DFT code, r²SCAN DFPT permittivity and Born charges with their ground state (7 atoms, 48 k-points): 6.0 min on 4 vCPUs (Intel Xeon Platinum 8488C).", "Our DFT code, r²SCAN DFPT Γ-point phonons with their ground state (7 atoms, 48 k-points): 37 min on 4 vCPUs (Intel Xeon).", "pydefect, finite-size charge corrections, 25 runs: 2 to 4 s each on 4 vCPUs, summing to 56 s.", "Its runs, timed or not, include those on the perfect crystal, and the semilocal search for the defect's structures."]}}